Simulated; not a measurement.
{"formula": "Ra4Fe2S4I5", "space_group": "I4/m", "property": "electric field gradients and quadrupole couplings", "method": {"name": "r²SCAN+rVV10", "program": "dft", "known_error": "In our tests on 74 crystals, none a known magnet or with a U, 83 quadrupole couplings lay typically 10% from the measured ones, but small ones can be far off, and in four salts with nearly degenerate d orbitals Fe's Mössbauer splittings were mostly 1.6 to 3 times too large."}, "notes": ["The gradients are for atoms at rest. Vzz is the tensor's principal value of largest size. A coupling is the size of eQVzz/h, for the isotope's tabulated quadrupole moment Q (Stone, IAEA, INDC(NDS)-0833, 2021). A site's number counts its element's sites in the structure's order.", "Spin–orbit coupling is left out, which can move the gradients at and beside I. In our tests it moved some heavy elements' by next to nothing, and Bi's in Bi₂Se₃ by over half.", "We haven't compared a gradient at Ra with measurement, so the known error doesn't cover it.", "The remaining notes are on the crystal's structure and ground state.", "Nearly all the compounds of Ra from which the hull is built are copies of like elements' compounds, so a missing competing phase is likelier than usual.", "Without a U, the gap in r²SCAN+rVV10 of a compound with moments on an open d shell can be several times too narrow.", "r²SCAN+rVV10 can choose the wrong magnetic order, or give one to a crystal that really has none."], "caution": "The crystal's structure or ground state is in some doubt; see the notes after the results.", "structure": {"cell": {"a": 14.123, "c": 5.169}, "sites": [["Ra", "8h", 0.0599, 0.2492, 0], ["Fe", "4d", 0, 0.5, 0.25], ["S", "8h", 0.1018, 0.5839, 0], ["I", "2a", 0, 0, 0], ["I", "8h", 0.2961, 0.3691, 0]], "relaxed_in": "r²SCAN+rVV10", "starting_structure": "a guess, made by putting other elements into another crystal's structure, with its cell estimated from like compounds, by learned potentials and a fit to DFT's volumes"}, "values": {"sites": {"Ra": {"Vzz_1e21_V_per_m2": -8.22, "asymmetry": 0.57}, "Fe": {"Vzz_1e21_V_per_m2": 7.86, "asymmetry": 0.42}, "S": {"Vzz_1e21_V_per_m2": -4.71, "asymmetry": 0.07, "isotope": "33S", "quadrupole_coupling_size_MHz": 7.9, "highest_NQR_line_MHz": 3.96}, "I1": {"Vzz_1e21_V_per_m2": -18.2, "asymmetry": 0.05, "Vzz_axis": "along c", "isotope": "127I", "quadrupole_coupling_size_MHz": 302, "highest_NQR_line_MHz": 90.6}, "I2": {"Vzz_1e21_V_per_m2": -6.94, "asymmetry": 0.4, "Vzz_axis": "at right angles to c (towards a neighbouring Ra)", "isotope": "127I", "quadrupole_coupling_size_MHz": 115, "highest_NQR_line_MHz": 33.6}}}, "ground_state": {"method": "r²SCAN+rVV10", "program": "dft", "energy_above_hull_meV_per_atom": 0, "magnetic_order": "antiferromagnetic", "kind_of_order_is_decided_in_this_method": false}, "notes_on_the_results": {"notes": ["By Löwdin's projections, I1's p orbital along the axis of Vzz holds 1.88 electrons, and the two across it 1.74 each on average; I2's p orbital along the axis of Vzz holds 1.80 electrons, and the two across it 1.76 each on average. These counts move charge from anions to cations, so they compare only between sites with like neighbours, and to about 0.03 electron. In our tests an imbalance of under 0.2 electron followed the gradient poorly.", "The gradients are those of the magnetic state, whose order, uneven filling of the orbitals or slight distortion can give a site a gradient or an asymmetry that the structure's symmetry forbids. Where it makes a site's atoms differ, the largest is given. Vzz runs from −6.94 to −6.05 at I2, from −8.22 to +7.95 at Ra and from −4.71 to +2.58 at S. An NQR line leaves out the hyperfine field of that order, which would split it.", "The remaining notes are on the crystal's structure and ground state.", "One compound that might be among its lowest competing phases, Ra₆Fe₂₅S₂₇ (structure by analogy, space group Pm-3m, with 58 atoms in its primitive cell), went uncalculated, so the energy above the hull may be too low.", "The magnetic order is undecided, since the states that were compared may fill their orbitals differently.", "In its magnetic order, a distortion strains the crystal by up to 0.8% and shifts atoms by up to 0.04 Å, which is averaged out in the structure that is given."]}, "run_times": {"this_property": ["r²SCAN+rVV10 single point with electric field gradients (30 atoms, 48 k-points, spin-polarised): 4.3 min on 16 vCPUs (Intel Xeon).", "r²SCAN+rVV10 single point (30 atoms, 48 k-points, spin-polarised): 8.3 min on 16 vCPUs (Intel Xeon).", "Together these used 3.4 vCPU-hours."]}}